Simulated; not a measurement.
{"formula": "RbRu2O8", "space_group": "R-3m", "property": "band gap", "method": {"name": "HSE06, without phonons or spin–orbit coupling", "program": "dft", "known_error": "In our tests HSE06 and r²SCAN disagreed on which magnets are half-metals, as on Co₂MnSi and Co₂FeSi, and we have no test of one spin's gap against measurement."}, "notes": ["HSE06 exaggerates a metal's splitting of the spins, and can make a half-metal of one that really has no such gap, or no moments.", "The calculation keeps the crystal's symmetry, so it could miss a gap that needs orbitals or charges to order, or atoms to pair.", "Spin–orbit coupling, which is left out, can open a gap in a partly filled 4d or 5d shell.", "An atomic sphere holds only a third to three quarters of a 4d or 5d ion's spin.", "The remaining notes are on the crystal's structure and ground state.", "Without a U, r²SCAN can turn an insulating oxide or halide with moments into a metal.", "r²SCAN can give a metal moments that are too large, or that the real one lacks, and can choose the wrong order."], "caution": "The crystal's structure or ground state is in some doubt; see the notes after the results.", "structure": {"cell": {"a": 5.73, "c": 20.168}, "sites": [["Rb", "3a", 0, 0, 0], ["Ru", "6c", 0, 0, 0.2311], ["O", "6c", 0, 0, 0.1463], ["O", "18h", 0.1608, 0.8392, 0.2604]], "relaxed_in": "r²SCAN", "starting_structure": "a calculated one from the Alexandria database"}, "values": {"band_gap_eV": 0.0, "gap_of_one_spin_eV": 3.62, "sizes_of_the_largest_moments_within_atomic_spheres_μB": {"Ru": 0.21}}, "ground_state": {"method": "r²SCAN", "program": "dft", "energy_above_hull_meV_per_atom": 42, "band_gap_eV": 0.0, "magnetic_order": "ferromagnetic"}, "notes_on_the_results": {"notes": ["It is a half-metal in HSE06: the minority spin has a gap of 3.62 eV, with the Fermi level about 3.0 eV above the gap's lower edge.", "In r²SCAN it is a half-metal too.", "The remaining notes are on the crystal's structure and ground state.", "The crystal's relaxation moved far from the starting structure.", "The crystal's relaxation began in space group C2/m with 11 atoms in the primitive cell, and ended within 0.03 Å of the higher symmetry of space group R-3m.", "The ground state's Fermi level lies about 0.2 eV above a gap of about 2.5 eV, with 1 electron between them for every 11 atoms."]}, "run_times": {"this_property": ["HSE06 single point with band energies, 2 runs (11 atoms, 84 k-points, bands at 7 k-points, spin-polarised): 30 to 32 s each on 16 vCPUs (AMD EPYC).", "PBEsol+U single point, 4 runs (11 atoms, 16 k-points, spin-polarised): 12 to 72 s each on 4 vCPUs (Intel Xeon), summing to 2.5 min.", "PBEsol+U search for the lowest filling of the orbitals (11 atoms, 16 k-points, spin-polarised, light settings): 2.8 min on 4 vCPUs (Intel Xeon).", "PBEsol+U single point, 2 runs (11 atoms, 16 k-points, spin-polarised): 13 to 30 s each on 4 vCPUs (Intel Xeon).", "Together these used 41 vCPU-minutes."]}}